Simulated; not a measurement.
{"formula": "Ni2CuAl", "space_group": "I4/mmm", "property": "electric field gradients and quadrupole couplings", "method": {"name": "r²SCAN", "program": "our DFT code", "known_error": "In our tests on 74 crystals, 83 quadrupole couplings of various elements lay typically 10% from the measured ones, and within 25% four times in five, though small ones can be far off."}, "notes": ["The gradients are for atoms at rest. Vzz is the tensor's principal value of largest size. A coupling is the size of eQVzz/h, for the isotope's tabulated quadrupole moment Q (Stone, IAEA, INDC(NDS)-0833, 2021).", "The gradient at Ni is less sure than the known error says. In our repeats of gradients over 0.3 × 10²¹ V/m² that passed our other checks, our DFT code's and VASP's sizes differed by over a quarter at 17 of 48 sites of Ni and 12 of 44 of Ir, against 4% of all others."], "caution": "Some of these results are doubtful; see the notes after them.", "structure": {"cell": {"a": 3.734, "c": 6.455}, "sites": [["Ni", "4d", 0, 0.5, 0.25], ["Cu", "2a", 0, 0, 0], ["Al", "2b", 0, 0, 0.5]], "relaxed_in": "r²SCAN", "starting_structure": "a calculated one from the Alexandria database"}, "values": {"sites": {"Ni": {"Vzz_1e21_V_per_m2": 2.51, "asymmetry": 0.0, "isotope": "61Ni", "quadrupole_coupling_size_MHz": 9.82, "highest_NQR_line_MHz": 4.91}, "Cu": {"Vzz_1e21_V_per_m2": -1.68, "asymmetry": 0.0, "Vzz_axis": "along c", "isotope": "63Cu", "quadrupole_coupling_size_MHz": 8.92, "highest_NQR_line_MHz": 4.46}, "Al": {"Vzz_1e21_V_per_m2": -0.44, "asymmetry": 0.0, "isotope": "27Al", "quadrupole_coupling_size_MHz": 1.56, "highest_NQR_line_MHz": 0.469}}}, "ground_state": {"method": "r²SCAN", "program": "our DFT code", "energy_above_hull_meV_per_atom": 8, "magnetic_order": "none"}, "notes_on_the_results": {"notes": ["By Löwdin's projections, Cu's d orbitals hold 9.72 electrons, and dxy + dx²−y² − (dxz + dyz)/2 − dz² is −0.02, with z along the axis of Vzz. These counts move charge from anions to cations, so they compare only between sites with like neighbours, and to about 0.03 electron. A positive imbalance makes Vzz more positive, but uneven p orbitals, which aren't counted, often outweigh it.", "At Ni and Al, a coarser mesh of k-points may change the gradient by up to a quarter, or by 0.04 × 10²¹ V/m² where it is small.", "The remaining notes are on the crystal's structure and ground state.", "The crystal lies 8 meV per atom above another structure of this formula, one built by analogy with a form of Pt₂CuAl, in space group P4/mmm."]}, "run_times": {"this_property": ["Our DFT code, r²SCAN single point with electric field gradients (4 atoms, 21,600 k-points): 15 s on 16 vCPUs (AMD EPYC).", "Our DFT code, r²SCAN single point with electric field gradients (4 atoms, 9,216 k-points): 29 s on 4 vCPUs (AMD EPYC).", "Our DFT code, r²SCAN single point (4 atoms, 4,800 k-points): 22 s on 4 vCPUs (AMD EPYC).", "Together these used 7.4 vCPU-minutes."]}}